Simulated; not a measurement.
{"defect": "Ti in place of Hf", "place": "11.4 Å from the electrode's outer plane at interface 1 and 0.8 Å from the boundary between the oxides, in the amorphous HfO₂", "stack": "amorphous HfO₂ and amorphous SiO₂ between TiN(001) electrodes with 1.7 more O per nm²", "series": ["Ti in place of the oxide's cation, in a stack of amorphous HfO₂ and amorphous SiO₂ between TiN(001) electrodes with 1.7 more O per nm², by its depth", "Impurities in place of the oxide's cation beside the boundary between the oxides, in the film of interface 1, in a stack of amorphous HfO₂ and amorphous SiO₂ between TiN(001) electrodes with 1.7 more O per nm², by the element"], "model": "The clean cell has 311 atoms and an area of 116 Å², with sides of 10.8 and 10.8 Å. It repeats the electrode and the oxide with no vacuum, so it's a shorted capacitor with two interfaces, whose outer planes of metal are 23.0 Å apart. The amorphous HfO₂ lies at interface 1 and reaches 12.2 Å from it, and the amorphous SiO₂ at interface 2. The electrode is 5 atomic planes of rock-salt TiN(001). It has r²SCAN's lattice. The oxide has 2 O atoms beyond its formula for each interface. So thin a glass lies partly in layers along the electrodes. The clean stack has fields of its own, which a charged defect feels: its bands fall towards the boundary between the oxides from both sides, by about 1.2 eV through the SiO₂. The learned potential PET-MAD melted the oxide and cooled it over 19 ps to its bulk's density, with springs that kept the electrode whole, the silica fully bonded and the layers from mixing. r²SCAN took the lowest of 3 such stacks, tried 56 local disturbances on it (none of the last round lowered it by over 0.06 eV), and relaxed its atoms and period. It is one model, and a real interface has many structures. A barrier comes from a straight line through the oxide's inner potentials, extended towards the metal, though in a glass they can bend. ", "method": "Plane-wave PAW DFT, with waves that fade out about a cutoff of 510 eV and end at 561, a shifted 2×2×1 k-mesh and 0.2 eV of Gaussian smearing, extrapolated to none. The meta-GGA r²SCAN and the screened hybrid HSE06 each relaxed all the atoms, and the meta-GGA LAK is a single point on r²SCAN's structures. Each functional's last run had a search for lower electronic states, and a free spin unless a note says otherwise. A hybrid gives the oxide the widest gap of these, and is the least suited to the metal. The learned potential PET-MAD relaxed 11 starts at this site. r²SCAN relaxed 2 of the resulting forms, and then the lowest with its ions moved as for a higher and a lower charge. HSE06 began from r²SCAN's lowest, from any near rival of another charge, and with those moves if a level lay near the Fermi level. Before r²SCAN's lowest form was chosen, another learned potential relaxed 64 distortions of the best so far, which gave no new form to try. The lattice is the clean stack's. Every formation energy includes r²SCAN's step to a 4×4×1 mesh, which is +0.01 eV. The oxide's band edges are its bulk's in the same functional, lined up by the potential at its inner atoms. A glass's lie in the tails of its bands. The cell is neutral, so any charge on the defect comes from the electrodes, whose Fermi level sets it. Every value is for this cell's 8.6 × 10¹³ defects per cm², with no correction to a lone defect. Inside the oxide that density favours smaller charges, lowers a positive defect's levels and raises a negative one's. No value has vibrations or temperature.", "known_errors": "Against 10 measured barriers for electrons, in stacks with stoichiometric interfaces, HSE06 was 1.34 eV off on average (42% of their size), mostly too low. That failed our check, as it did no better between like cases than predicting no change. Against 8 measured barriers for electrons, in stacks with oxidised interfaces, HSE06 was 0.80 eV off on average (25% of their size), mostly too low. That failed our check, as it did no better between like cases than predicting no change. A defect's shift of the barrier had the measured sign in 9 of 9 cases in HSE06, as a median over sites, though 7 of those medians were under 0.1 eV. No formation energy or size of a shift was checked. Where this model's barriers differ from a real gate's, a defect inside the oxide can take another charge there, and its energy differs by about its charge times that. In r²SCAN, doubling the cell's area (at one k-point) lowered the formation energies of charged defects inside the oxide by 0.07 to 0.21 eV in HfO₂ (four cases, averaging 3.5% of their mean size) and by 0.4 to 0.5 eV in SiO₂ (three, 23%). It moved two in amorphous Al₂O₃ by −0.1 and +0.7 eV, the second of which had rebuilt the small cell's glass, and two at an interface by up to 0.06 eV. A harder search, from other random starts, agreed within 0.02 eV in 22 of 23 sampled cases, and lowered one O vacancy in a glass by 1.4 eV (23%). Both used only PET-MAD. Further starts from another learned potential lowered 5 of 50 cases by over 0.1 eV, by a median of 0.4 eV (19%) and up to 4.8, and the method says whether this case had those. No search annealed, so a lower form can still be missed, above all in a glass.", "notes": ["In HSE06 and r²SCAN the bonding also changed over 5 Å from the defect (7 bonds), which is particular to this model, and the bands' shifts include that dipole."], "conventions": "A formation energy exchanges atoms with hcp Ti and hcp Hf. A solid element has its r²SCAN structure and no spin, and a hybrid's energy for a metal is a doubtful zero. Edges and peaks count from the Fermi level, and the near atoms' places from the defect, with z rising through the oxide from interface 1 to 2. The barrier runs from the Fermi level to the oxide's conduction edge, and HSE06's is for its own relaxed stack. The bands' shift fades towards a far electrode because the two are shorted. A peak is one in the density of Kohn–Sham states on the oxide's atoms near the defect, between −5 and +2.8 eV, and isn't a charge transition level. An orbital of both spins that lay wholly on those atoms would count as two states. The defect's charge state counts from the clean site, and is inferred from the count of electrons, the spin and the electrode's gain of Bader electrons, where those agree. Other charge states are given if they were found within 0.7 eV in r²SCAN, or 0.35 in HSE06. The electrode's gain is a tenth to four fifths of the charge, since the oxide's polarisation offsets part of it, and its outer layer can take part.", "the_site_in_the_clean_stack_in_r²SCAN": [{"atom": "Hf215", "bonds_angstrom": ["O 1.95", "O 1.99", "O 2.01", "O 2.16", "O 2.18", "O 2.72"], "bader_charge": 2.71}], "formation_energy_eV": {"HSE06": 0.03, "LAK": 0.28, "r²SCAN": 0.51}, "inferred_charge_state": {"HSE06": "−1", "LAK": "−1", "r²SCAN": "−1"}, "agreement_of_the_functionals": {"formation_energy": "within 0.05 eV of zero in some, with a spread of 0.48 eV, or 176% of its mean size"}, "relaxed_structure": {"HSE06": {"bonds_angstrom": {"Ti312": {"O185": 1.84, "O197": 1.99, "O194": 2.09, "O139": 2.12, "O244": 2.19}}, "new_bonds_between_host_atoms_angstrom": {"Hf136–O194": 2.04, "Hf136–O197": 2.52, "Hf137–O178": 2.39, "O154–Hf218": 2.61, "O179–Hf199": 2.23, "Hf200–O202": 2.52}, "broken_bonds_angstrom": {"N111–Hf199": 3.27, "Hf133–O141": 3.09, "Hf136–O142": 3.57, "Hf136–O179": 3.24, "O183–Hf200": 3.12, "O192–Hf204": 3.0, "O203–Hf227": 3.3}, "largest_move_of_a_host_atom_angstrom": {"within 5 Å": 0.66, "beyond": 0.66}, "near_atoms_angstrom": {"Ti312": [0.0, 0.0, 0.0], "O185": [0.6, -1.52, 0.83], "O197": [-0.9, -0.51, -1.7], "O194": [1.62, -0.08, -1.31], "O139": [-2.04, 0.18, 0.55], "O244": [0.26, 2.17, 0.0], "O234": [1.67, 1.16, 1.85], "Si275": [1.43, 2.54, 1.04], "Hf147": [-2.92, 0.21, -1.4], "O221": [-1.97, 2.02, -1.73], "Hf131": [0.42, -3.36, 0.24], "Hf136": [1.0, 0.08, -3.24], "Hf228": [3.2, -1.18, -0.76], "O231": [-0.95, -3.26, -1.22], "O225": [1.9, -2.86, -1.16], "Si290": [-3.23, 0.92], "Hf159": [-0.26, 3.27, -1.8]}}, "r²SCAN": {"bonds_angstrom": {"Ti312": {"O185": 1.84, "O197": 2.0, "O194": 2.09, "O139": 2.13, "O244": 2.18}}, "new_bonds_between_host_atoms_angstrom": {"Hf136–O197": 2.48, "Hf137–O178": 2.39, "O154–Hf218": 2.61, "O179–Hf199": 2.24, "Hf200–O202": 2.44}, "broken_bonds_angstrom": {"N111–Hf199": 3.28, "Hf133–O141": 3.06, "Hf136–O142": 3.62, "Hf136–O179": 3.17, "O183–Hf200": 3.15, "O192–Hf204": 2.98, "O203–Hf227": 3.31}, "largest_move_of_a_host_atom_angstrom": {"within 5 Å": 0.52, "beyond": 0.67}}}, "electrons": {"HSE06": {"oxide_edges_nearest_the_defect_in_the_clean_stack_eV": {"valence": -4.44}, "those_edges_as_the_layer_of_defects_shifts_them_eV": {"valence": -4.47, "conduction": 1.08}, "peaks_that_it_adds_in_that_gap": [{"eV": -2.13, "state": "filled", "states_on_the_near_atoms": 1.0, "mostly_on": ["Ti312"]}], "bader_electrons_gained_by_the_electrode": -0.53, "bader_charges": {"Ti312": 2.08, "O185": -1.26, "O197": -1.37, "O194": -1.34, "O139": -1.54, "O244": -1.57}, "their_changes_from_the_clean_stack": {"O185": 0.03, "O197": -0.02, "O194": -0.03, "O139": 0.01, "O244": -0.01}, "spin_on_the_near_atoms_muB": 0.99, "shift_of_the_oxide's_bands_eV_by_distance_from_that_interface": {"5 Å": 0.13, "8 Å": -0.04, "11 Å": -0.03, "15 Å": 0.04, "19 Å": 0.01}}, "LAK": {"oxide_edges_nearest_the_defect_in_the_clean_stack_eV": {"valence": -3.81}, "those_edges_as_the_layer_of_defects_shifts_them_eV": {"valence": -3.8, "conduction": 0.78}, "peaks_that_it_adds_in_that_gap": [{"eV": -0.94, "state": "filled", "states_on_the_near_atoms": 1.0, "mostly_on": ["Ti312"]}, {"eV": 0.65, "state": "empty", "states_on_the_near_atoms": 2.2, "mostly_on": ["Ti312"]}], "bader_electrons_gained_by_the_electrode": -0.53, "bader_charges": {"Ti312": 2.05, "O185": -1.24, "O197": -1.37, "O194": -1.34, "O139": -1.55, "O244": -1.58}, "their_changes_from_the_clean_stack": {"O185": 0.05, "O197": -0.02, "O194": 0.0, "O139": 0.01, "O244": -0.01}, "spin_on_the_near_atoms_muB": 0.99, "shift_of_the_oxide's_bands_eV_by_distance_from_that_interface": {"5 Å": 0.11, "8 Å": 0.0, "11 Å": 0.01, "15 Å": 0.09, "19 Å": 0.04}}, "r²SCAN": {"oxide_edges_nearest_the_defect_in_the_clean_stack_eV": {"valence": -3.67}, "those_edges_as_the_layer_of_defects_shifts_them_eV": {"valence": -3.67, "conduction": 0.78}, "peaks_that_it_adds_in_that_gap": [{"state": "filled", "states_on_the_near_atoms": 1.0, "mostly_on": ["Ti312"]}, {"eV": 0.67, "state": "empty", "states_on_the_near_atoms": 2.2, "mostly_on": ["Ti312"]}], "bader_electrons_gained_by_the_electrode": -0.52, "bader_charges": {"Ti312": 2.02, "O185": -1.22, "O197": -1.35, "O194": -1.32, "O139": -1.54, "O244": -1.56}, "their_changes_from_the_clean_stack": {"O185": 0.04, "O197": -0.02, "O194": 0.0, "O139": 0.01, "O244": -0.01}, "spin_on_the_near_atoms_muB": 0.98, "shift_of_the_oxide's_bands_eV_by_distance_from_that_interface": {"5 Å": 0.11, "8 Å": 0.0, "11 Å": 0.01, "15 Å": 0.09, "19 Å": 0.04}}}, "run_times": ["search of the defect's forms with the learned potential PET-MAD (311 atoms): 218 s on 16 vCPUs (Intel Xeon).", "relaxation with r²SCAN, 2 runs (311 atoms): 142 to 834 s each on 16 vCPUs (AMD EPYC, AMD EPYC 9755).", "single point with r²SCAN, 3 runs (311 atoms): 472 to 2,573 s each on 32 vCPUs (AMD EPYC, AMD EPYC 9755).", "relaxation with r²SCAN, 4 runs (311 atoms): 1,257 to 2,190 s each on 32 vCPUs (AMD EPYC 9755, Intel Xeon).", "relaxations with a learned potential, and not DFT (311 atoms): 13 s on one shared H100.", "single point with r²SCAN (311 atoms): 1,624 s on 60 vCPUs (Intel Xeon).", "single point with HSE06, 2 runs (311 atoms): 335 to 339 s each on one H100.", "relaxation with HSE06, 5 runs (311 atoms): 53 to 129 s each on one H100.", "single point with HSE06 (311 atoms): 262 s on one H200.", "relaxation with HSE06, 3 runs (311 atoms): 5,444 to 6,377 s each on 60 vCPUs (AMD EPYC, Intel Xeon).", "single point with LAK, 2 runs (311 atoms): 738 to 2,279 s each on 32 vCPUs (AMD EPYC, AMD EPYC 9755)."]}